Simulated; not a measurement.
{"formula": "La3AgSiSe7", "space_group": "P6_3", "property": "point defect", "of": {"defect": "Se on Si's site"}, "method": {"name": "r²SCAN supercell at one k-point, searched from several starting structures in PBEsol, corrected for its size, and set against HSE06's band edges", "program": "VASP 6.6.1, with our DFT code for the band edges and the permittivity, and pydefect 0.10.1 for the correction"}, "notes": ["Charges from +2 to −2 were calculated, in a supercell of 48 atoms whose images lie 10.9 Å apart. There, at one mean-value k-point, away from Γ, VASP relaxed 19 defect structures with PBEsol, and then, with r²SCAN, the best at each charge that the defect held. A relaxation stops, often at its first step in the second functional, once it is predicted to gain under 4 meV more in the first or 8 meV in the second, and that gain is counted. One that runs out of steps may have up to 50 meV left. The size correction (after Kumagai and Oba) uses a static permittivity of 15.5 to 16.1 by axis.", "The remaining notes are on the crystal's structure and ground state.", "r²SCAN puts Cu's and Ag's filled d levels too high, so such a compound's gap is typically 0.6 to 1.1 eV too narrow, and can close."], "caution": "Some of these results are doubtful; see the notes after them.", "values": {"host_band_gap_eV": 2.36, "stable_charges": [2, 1, 0, -1, -2], "transition_levels": [{"charges": "+2/+1", "above_valence_band_eV": 0.21, "below_conduction_band_eV": 2.15}, {"charges": "+1/0", "above_valence_band_eV": 0.55, "below_conduction_band_eV": 1.81}, {"charges": "0/-1", "above_valence_band_eV": 1.5, "below_conduction_band_eV": 0.86}, {"charges": "-1/-2", "above_valence_band_eV": 1.58, "below_conduction_band_eV": 0.78}], "formation_energy_with_fermi_level_at_valence_band_top_eV": {"+2": 0.82, "+1": 1.03, "0": 1.58, "-1": 3.08, "-2": 4.66}, "formation_energy_with_fermi_level_in_mid_gap_eV": 1.58, "growth_for_these_energies": {"favours_the_defect": "most", "chemical_potentials_from_elements_at_0_K_eV": {"Se": 0.0, "Si": -1.7}, "in_equilibrium_with": ["solid AgSe₂ (structure by analogy)", "solid LaSe₂ from the Materials Project"]}, "opposite_growth": {"chemical_potentials_from_elements_at_0_K_eV": {"Se": -1.01, "Si": 0.0}, "in_equilibrium_with": ["elemental Ag", "elemental Si", "solid La₂Se₃ (structure by analogy)"], "adds_to_formation_energy_eV": 2.71}, "unpaired_electrons": {"+2": 0, "+1": 1, "0": 0, "-1": 1, "-2": 0}, "capture_of_a_carrier": {"charge_before": -1, "captures": "hole", "zero_phonon_line_eV": 1.5, "relaxation_energy_eV": 0.58, "mean_phonon_energy_meV": 14, "huang_rhys_factor": 42.0, "classical_barrier_to_nonradiative_capture_eV": 0.37, "emission_peak_if_radiative_eV": 0.92, "emission_width_at_300_K_eV": 0.41}}, "structure": {"cell": {"a": 10.9, "c": 6.103}, "sites": [["Ag", "2a", 0, 0, 0], ["La", "6c", 0.1247, 0.3578, 0.4606], ["Si", "2b", "1/3", "2/3", 0.8696], ["Se", "2b", "1/3", "2/3", 0.2381], ["Se", "6c", 0.0916, 0.266, 0.9745], ["Se", "6c", 0.1125, 0.5884, 0.7249]], "relaxed_in": "r²SCAN", "starting_structure": "a measured one from the Crystallography Open Database"}, "ground_state": {"method": "r²SCAN", "program": "our DFT code", "energy_above_hull_meV_per_atom": 0, "magnetic_order": "none"}, "notes_on_the_results": {"notes": ["Aligned by the mean electrostatic potential, HSE06's valence-band top lies 0.27 eV below r²SCAN's, and its conduction-band bottom 0.13 eV above r²SCAN's, whose gap is 1.96 eV with the supercell's settings. Unless it is said below, a deep level stays put while those edges move, so its depth changes by that edge's shift.", "At a charge of +2, it has 4 Se at 2.37 to 2.51 Å, where Si had 4 Se at 2.25 to 2.29 Å. At a charge of +1, with one unpaired electron and 69% of the atoms' spin on four Se, it has 4 Se at 2.39 to 2.57 Å, where Si had 4 Se at 2.25 to 2.29 Å. At a charge of 0, it has 4 Se at 2.43 to 2.61 Å, where Si had 4 Se at 2.25 to 2.29 Å. At a charge of −1, with one unpaired electron and 72% of the atoms' spin on two Se, it has 3 Se at 2.44 to 2.61 Å, where Si had 4 Se at 2.25 to 2.29 Å (of which 1 Se is now 3.06 Å away), and lies 0.4 Å off the site. At a charge of −2, it has 3 Se at 2.48 to 2.55 Å, where Si had 4 Se at 2.25 to 2.29 Å (of which 1 Se is now 3.46 Å away), and lies 0.8 Å off the site.", "At a charge of −1 the defect can capture a hole from the valence-band top, which frees 1.50 eV. The atoms then move, by 4.7 amu^½ Å in mass-weighted distance, and give 0.58 eV to phonons, so the emission peaks at 0.92 eV. Of that relaxation, 0.11 eV is the correction for the cell's size, mostly for the ions' polarisation beyond it. The motion and its forces are only those within the cell. By the forces that set off that motion, the phonons' mean energy is 14 meV, and so the Huang–Rhys factor is 42. That makes the band 0.21 eV wide at half its height in the cold, and 0.41 eV at 300 K. The two states' parabolas cross 0.37 eV up, which is the classical barrier to capture without light. Any error in HSE06's gap passes into these energies. Stiff modes rule the phonons' mean energy, so the Huang–Rhys factor is a lower bound. In our tests in GaN, this method's emission peaks were 0.15 to 0.9 eV too low.", "Much of the conduction-band bottom lies on La, whose 4f levels r²SCAN misplaces, so the defect's levels are less sure than usual. That near the valence-band top, and at so high a charge, (+2/+1) may not lie in the gap at all, given the error of the correction for the cell's size.", "With the Fermi level less than 0.03 eV below the conduction-band bottom its energy is below zero, so it would form until it had pushed the Fermi level back.", "The level (+2/+1) lies inside r²SCAN's own valence band, and would leave the gap if it moved with that edge to HSE06's. The charge −1 is stable by only 0.04 eV, which is within this method's error, so it may not be stable at all. Only the nearest neighbours are listed, so longer bonds may be left out.", "The remaining notes are on the crystal's structure and ground state.", "Its volume ends 8% larger than in the measured structure from which it began, which is beyond the usual error."], "on_the_method": {"known_error": "This sort of defect wasn't checked systematically, but donors' levels deeper than 0.1 eV were 0.4 eV from measured ones on average, and anion vacancies' 0.6 eV; formation energies were 0.5 eV off for Schottky and Frenkel pairs, nearly all in halides, and a like calculation of neutral oxygen vacancies was 0.8 eV off."}}, "run_times": {"this_property": ["Our DFT code, r²SCAN single point (24 atoms, 36 k-points): 45 s on 4 vCPUs (Intel Xeon).", "Our DFT code, HSE06 single point with band energies (24 atoms, 36 k-points, bands at 2 k-points): 6.8 min on 32 vCPUs (Intel Xeon).", "Our DFT code, r²SCAN single point with band energies (24 atoms, 45 k-points, bands at 4 k-points): 52 s on 4 vCPUs (Intel Xeon).", "Our DFT code, r²SCAN DFPT Γ-point phonons, permittivity and Born charges with their ground state (24 atoms, 45 k-points, further k-points of its own for the field's response): 3.1 min on 16 vCPUs (AMD EPYC).", "pydefect, finite-size charge corrections, 20 runs: 1 to 6 s each on 4 vCPUs (AMD EPYC), summing to 49 s.", "Its runs, timed or not, include those on the perfect crystal, and any on an element, but not those behind its hull of competing phases."]}}